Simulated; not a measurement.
{"formula": "K2Cu3InF12", "space_group": "C2/m", "property": "magnetic ground state among collinear orders", "method": {"name": "r²SCAN", "program": "dft", "known_error": "On oxides and halides that come out as metals without a U in our tests, it told rightly whether a magnet has a net moment or is an antiferromagnet in 25 of 44, and gave moments to 32 of 38 that have no magnetic order. Its competing phases and elements may have used any of our builds. Put on one zero, their energies agreed within 0.13 meV per atom in nine of ten, but about one magnetic run in fifty ended in another state."}, "notes": ["The moments are spins alone, and a site's is that within a sphere whose radius is about 0.4 of its atom's shortest bond.", "A label such as Cu2 counts that element's sites, in the structure's order.", "Without a U, r²SCAN can turn an insulating oxide or halide with moments into a metal.", "r²SCAN can give a metal moments that are too large, or that the real one lacks, and can choose the wrong order."], "caution": "Some of these results are doubtful; see the notes after them.", "values": {"magnetic_order": "antiferromagnetic", "kind_of_order_is_decided_in_this_method": false, "net_moment_μB_per_formula_unit": 0.0, "site_moments_μB": {"Cu2": [1.02, -1.02], "Cu1": [0.7, -0.7], "F2": [0.11, -0.11], "F3": [0.08, -0.08]}, "list_of_orders_from_another_structure_or_filling": [{"order": "the ground state's order (spins opposed in 2/3 of the Cu–Cu pairs at 3.59 Å, 2/3 at 6.22 Å and 1/3 at 6.48 Å)", "energy_meV_per_magnetic_atom": -4.9}, {"order": "spins opposed in 2/3 of the Cu–Cu pairs at 3.59 Å, 1/3 at 6.22 Å and 2/3 at 6.48 Å", "energy_meV_per_magnetic_atom": -1.7}, {"order": "spins opposed in 2/3 of the Cu–Cu pairs at 3.59 Å, 1/3 at 6.22 Å and 1/3 at 6.48 Å", "energy_meV_per_magnetic_atom": -1.3}, {"order": "spins opposed in 2/3 of the Cu–Cu pairs at 3.59 Å, 2/3 at 6.22 Å and 2/3 at 6.48 Å", "energy_meV_per_magnetic_atom": -1.0}, {"order": "parallel spins", "energy_meV_per_magnetic_atom": 0}]}, "structure": {"cell": {"a": 11.708, "b": 7.344, "c": 7.589, "beta": 124.76}, "sites": [["K", "4i", 0.4071, 0, 0.6943], ["Cu", "2a", 0, 0, 0], ["Cu", "4e", 0.25, 0.25, 0], ["In", "2c", 0, 0, 0.5], ["F", "4i", 0.1407, 0, 0.4288], ["F", "4i", 0.3062, 0, 0.9916], ["F", "8j", 0.093, 0.2272, 0.7113], ["F", "8j", 0.1343, 0.1831, 0.0942]], "relaxed_in": "r²SCAN", "starting_structure": "a calculated one from the Alexandria database"}, "ground_state": {"method": "r²SCAN", "program": "dft", "energy_above_hull_meV_per_atom": 35}, "notes_on_the_results": {"notes": ["By their coarse meshes of k-points, the list's energies can be several meV off.", "The runs in the list of orders had another structure, spin state or filling of the orbitals than the ground state, so their energies don't measure the coupling of its spins.", "The crystal's relaxation began in space group R-3m with 18 atoms in the primitive cell, and didn't keep that symmetry.", "The magnetic order is undecided, since the lowest states are too close to rank with confidence. One of them has a net moment of 2.0 μB per formula unit, and the values are for another. Spins are opposed in all of the Cu1–Cu2 pairs at 3.46 Å and in none of the Cu2–Cu2 pairs at 3.67 Å.", "This is the lowest state found from eight collinear starts. The list's distances and energies, per Cu, are from rougher runs with fewer k-points, on the structure to which parallel spins first relaxed. With the two compared states relaxed and with the full k-points, this state lies 36 meV per Cu below parallel spins. The list leaves out further states, from +4.7 up.", "This order ends lower than in the list, after a relaxation that strains the crystal by up to 7.4% and shifts atoms by up to 0.69 Å.", "Parallel spins gain 67 meV per Cu by a distortion that changes the crystal's symmetry, to which an opposed order led, and the comparison allows for that."]}}